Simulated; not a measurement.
{"subject": "Segregation of H as an interstitial to the Σ5 (210)[001] symmetric tilt boundary of RuAl (CsCl type)", "series": ["Guests as interstitials at the Σ5 (210)[001] symmetric tilt boundary of RuAl (CsCl type), in which the guest changes", "H as an interstitial at the grain boundaries of RuAl (CsCl type), in which the boundary changes"], "method": "Plane-wave PAW r²SCAN, at a cutoff of 510 eV, with no spin–orbit coupling, zero-point energy or entropy. The periodic cell has 204 sites and one guest for every 1.19 nm² of the boundary, 8.9 Å from its images. Its size is fixed, and its second boundary, whose atoms are held, is 11.6 Å away. The learned potential PET-MAD proposed forms at the boundary from 66 starts. r²SCAN relaxed 8 of those forms, mostly the likeliest to be lowest. The perfect crystal, in a cell of 128 sites, was searched likewise. Throughout, the perfect crystal included, the guest is an added atom. It may prefer another sort of site, which isn't compared here. A guest beside a vacancy wasn't tried, and a large one may lie lower there. Relaxations ran to 0.015 eV/Å, looser than the program's default, on 3 k-points with a Gaussian smearing of 0.25 eV. Each energy is a single point on 20 k-points, at a smearing of 0.15 eV, with a search for lower electronic states, extrapolated to no smearing. In those the program solves a few k-points and interpolates to the rest, which isn't its default, and the search's trials take a coarser mesh. The other cells' meshes are about as dense. The other methods are such single points on r²SCAN's lowest structures, scaled to their own volume of RuAl: PBEsol (480 eV, lengths × 0.9975) and RPBE (480 eV, lengths × 1.0131). Neighbours are an element's atoms up to 1.25 times as far as its nearest. A Bader charge is left out where the program warned that the basins are ill-defined. A segregation energy is a form's energy less that of the guest's lowest form in the perfect crystal, so a negative one means that the boundary binds it. Whether the guest would dissolve or precipitate isn't tested.", "known_errors": "In our tests on 6 cases in conducting compounds, twice the area moved the lowest segregation energy by 0.03 eV on average (3% of the mean size, and at most 0.05 eV), and the change in the work of separation by 0.02 eV on average (2% of the mean size, and at most 0.03 eV). Harder searches on other potentials found a form over 0.05 eV lower, in the bulk or at the boundary, in 1 of 20 random cases, and on the faces in 1 of 20. The wider cells were of NiAl, RuAl and TiN, the searches were in those, ZrN and TaN, and neither had a silicide or an antisite. An added guest in a conducting compound has many forms. ", "lab_check": "Too few measurements could be compared to pass or fail our segregation energies in conducting compounds. Against the only one, a loosely measured free energy in NiAl, r²SCAN bound the guest too strongly, by 438% of the measured size.", "clean_boundary": {"method": "r²SCAN", "crystal": "CsCl type", "sigma": 5, "disorientation_deg": 36.87, "energy_J_m2": 1.198, "excess_volume_A": 0.22, "work_of_separation_J_m2": 3.83, "roomiest_hole_radius_A": 2.08, "roomiest_hole_radius_in_the_bulk_A": 1.67, "repeat_in_coincidence_cells": 2, "found_by": "A search of 1,671 trials on interatomic potentials, ranked by the learned PET-MAD, varied the grains' slide, the boundary's number of atoms and its repeat, at the crystal's composition. r²SCAN relaxed the lowest candidates, and this is the lowest of those that ended soundly, or the simplest that ties with it."}, "in_the_perfect_crystal": [{"form": "interstitial", "r²SCAN": {"nearest_site_of_the_clean_cell_A": 1.62, "guest_to_neighbours_A": {"Ru": [1.67, 1.67], "Al": [1.84, 1.84]}, "guest_Voronoi_volume_A3": 7.5, "largest_move_of_the_host_A": 0.12, "guest_Bader_charge_e": -0.55}}], "at_the_boundary": [{"form": "interstitial, 0.8 Å from the plane", "such_places_per_nm2": 2.51, "r²SCAN": {"nearest_site_of_the_clean_cell_A": 1.75, "guest_to_neighbours_A": {"Ru": [1.87, 1.88, 1.88, 1.93], "Al": [2.5, 2.5, 2.93, 2.93]}, "guest_Voronoi_volume_A3": 9.0, "largest_move_of_the_host_A": 0.14, "guest_Bader_charge_e": -0.28, "segregation_energy_eV": -0.41}}, {"form": "interstitial, 0.2 Å from the plane", "such_places_per_nm2": 2.51, "r²SCAN": {"nearest_site_of_the_clean_cell_A": 1.75, "guest_to_neighbours_A": {"Ru": [1.8, 1.8, 1.83], "Al": [2.04, 2.3]}, "guest_Voronoi_volume_A3": 8.7, "largest_move_of_the_host_A": 0.18, "guest_Bader_charge_e": -0.4, "segregation_energy_eV": -0.37}}, {"form": "interstitial, on the plane", "such_places_per_nm2": 2.51, "r²SCAN": {"nearest_site_of_the_clean_cell_A": 1.74, "guest_to_neighbours_A": {"Ru": [1.8, 1.83, 1.83], "Al": [2.24, 2.24]}, "guest_Voronoi_volume_A3": 9.4, "largest_move_of_the_host_A": 0.09, "guest_Bader_charge_e": -0.3, "segregation_energy_eV": -0.37}}, {"form": "interstitial, on the plane", "such_places_per_nm2": 2.51, "r²SCAN": {"nearest_site_of_the_clean_cell_A": 1.9, "guest_to_neighbours_A": {"Ru": [1.94, 1.94, 1.95, 2.06], "Al": [2.37, 2.37, 2.59, 2.59]}, "guest_Voronoi_volume_A3": 8.9, "largest_move_of_the_host_A": 0.09, "guest_Bader_charge_e": -0.27, "segregation_energy_eV": -0.24}}, {"form": "interstitial, 0.2 Å from the plane", "such_places_per_nm2": 2.51, "r²SCAN": {"nearest_site_of_the_clean_cell_A": 1.88, "guest_to_neighbours_A": {"Ru": [1.81, 1.86], "Al": [2.06, 2.06, 2.34, 2.34]}, "guest_Voronoi_volume_A3": 8.8, "largest_move_of_the_host_A": 0.09, "segregation_energy_eV": -0.18}}, {"form": "interstitial, 3.3 Å from the plane", "such_places_per_nm2": 2.51, "r²SCAN": {"nearest_site_of_the_clean_cell_A": 1.66, "guest_to_neighbours_A": {"Ru": [1.7, 1.7], "Al": [1.92, 1.93]}, "guest_Voronoi_volume_A3": 8.1, "largest_move_of_the_host_A": 0.21, "guest_Bader_charge_e": -0.47, "segregation_energy_eV": -0.15}}], "lowest_form": {"segregation_energy_eV": {"r²SCAN": -0.41, "PBEsol": -0.46, "RPBE": -0.4}, "agreement": "The methods agree on the sign. In r²SCAN, PBEsol and RPBE the boundary binds the guest. They span 0.06 eV, or 13% of the largest."}, "cohesion": {"method": "The cell is parted at the weakest cut that was found for the clean boundary (others may be as weak) by 13 Å of vacuum, with a dipole correction, and relaxed. The change in the work of separation is the guest's energy on the faces less that in its lowest form at the boundary (Rice and Wang's measure), so a positive one strengthens it and a negative one embrittles it. This is ideal brittle parting, with no plasticity, and it matters only as far as the guest gathers there. r²SCAN relaxed 5 of the potential's forms on the faces.", "lab_check": "Too few measurements could be compared to pass or fail our changes to cohesion in conducting compounds. r²SCAN had the right sign for 0 of 2 guests that mechanical tests find to strengthen NiAl's boundaries, or for 2 of 2 with the guest left where the cut finds it. No other compound was checked.", "doubts": ["Some of these results are doubtful; see the notes after them."], "with_the_guest_in_its_lowest_form_on_or_just_under_either_face": {"form": "added, 0.2 Å beyond the outermost plane of a face that ends in Al", "r²SCAN": {"guest_to_neighbours_A": {"Ru": [1.78, 1.92, 1.92]}, "largest_move_of_the_host_A": 0.06, "guest_Bader_charge_e": -0.26, "change_in_work_function_eV": -0.01, "segregation_energy_eV": -1.15}, "change_in_work_of_separation_eV_per_guest": {"r²SCAN": -0.74, "PBEsol": -0.73, "RPBE": -0.73}, "at_this_coverage": {"r²SCAN": {"J_m2": -0.1, "percent_of_the_clean_work": -2.6}}, "agreement": "The methods agree on the sign. In r²SCAN, PBEsol and RPBE it lowers the work of separation of the boundary. They span 0.01 eV, or 1% of the largest."}, "with_the_guest_left_where_that_cut_finds_it": {"form": "added, 0.2 Å beyond the outermost plane of a face that ends in Al", "r²SCAN": {"guest_to_neighbours_A": {"Ru": [1.86, 1.9, 1.91]}, "largest_move_of_the_host_A": 0.13, "guest_Bader_charge_e": -0.28, "change_in_work_function_eV": -0.01, "segregation_energy_eV": -1.05}, "change_in_work_of_separation_eV_per_guest": {"r²SCAN": -0.64, "PBEsol": -0.59, "RPBE": -0.61}, "at_this_coverage": {"r²SCAN": {"J_m2": -0.09, "percent_of_the_clean_work": -2.2}}, "agreement": "The methods agree on the sign. In r²SCAN, PBEsol and RPBE it lowers the work of this parting, which isn't the easiest. They span 0.05 eV, or 8% of the largest."}, "notes_on_the_results": {"doubts": ["In r²SCAN, on the faces, the cell without the guest is magnetic, which may be an artefact."]}}, "structure": {"about": "The lowest form at the boundary, relaxed in r²SCAN, in Å, from the guest outwards. The boundary is normal to z.", "cell": [[8.949, 0.0, 0.0], [0.0, 13.341, 0.0], [0.0, 0.0, 23.119]], "atoms": "H 0.00 0.00 0.00; Ru 0.00 1.27 1.37; Ru 1.62 -0.96 0.08; Ru -1.62 -0.96 0.08; Ru 0.00 -0.30 -1.91; Al -1.52 1.65 -1.09; Al 1.52 1.65 -1.09; Al -1.50 -0.53 2.46; Al 1.50 -0.53 2.46; Ru 0.00 -2.89 -0.78; Ru 3.00 1.27 1.36; Ru -3.00 1.27 1.36; Ru -3.00 -0.29 -1.95; Ru 3.00 -0.29 -1.95; Al -1.50 3.25 1.14; Al 1.50 3.25 1.14; Ru 0.00 3.75 -0.69; Ru 0.00 -2.62 2.80; Al -1.48 -2.25 -2.77; Al 1.48 -2.25 -2.77; Ru 0.00 2.33 -3.20; Al -1.50 -3.54 1.05; Al 1.50 -3.54 1.05; Ru -3.00 -2.92 -0.81; Ru 3.00 -2.92 -0.81; Ru 0.00 0.10 4.29; Al -1.48 0.42 -4.03; Al 1.49 0.42 -4.03; Al -1.50 2.05 3.54; Al 1.50 2.05 3.54; Ru 4.47 -0.95 0.04; Ru -2.98 -2.61 2.79; Ru 2.98 -2.61 2.79; Ru -2.99 3.77 -0.70; Ru 2.99 3.77 -0.70; Al -4.47 1.64 -1.05; Ru 0.00 -1.57 -4.69; Ru -2.99 2.32 -3.20; Ru 2.99 2.32 -3.20; Ru 0.00 4.10 2.86; Al -4.47 -0.53 2.44; Ru -2.99 0.11 4.29; Ru 2.99 0.11 4.29; Al -1.48 -5.00 -1.29; Al 1.48 -5.00 -1.29; Al -1.49 4.40 -2.71; Al 1.49 4.40 -2.71; Ru 0.00 -4.28 -3.31; Al -1.49 -1.93 4.88; Al 1.49 -1.93 4.88; Al -4.47 3.26 1.14; Ru 0.00 -5.60 1.01; Al -4.47 -2.26 -2.79; Ru -2.98 -1.57 -4.69; Ru 2.98 -1.57 -4.69; Al -4.47 -3.54 1.05; Ru -2.98 4.10 2.87; Ru 2.98 4.11 2.87; Al -1.49 -4.59 3.55; Al 1.49 -4.59 3.55; Al -1.49 5.81 -0.15; Al 1.49 5.81 -0.15; Al -4.47 0.42 -4.05; Al -4.47 2.06 3.53; Ru 0.00 1.10 -6.02; Ru -2.98 -4.28 -3.31; Ru 2.98 -4.28 -3.31; Ru 0.00 2.78 5.53; Al -1.49 3.04 -5.22; Al 1.49 3.04 -5.23; Ru -2.98 -5.61 1.00; Ru 2.98 -5.61 1.00; Al -1.49 0.81 6.27; Al 1.49 0.81 6.27; Al -1.49 -3.61 -5.30; Al 1.49 -3.61 -5.30; Ru 0.00 6.42 -2.02; Ru 0.00 -3.90 5.54; Al 1.49 6.15 2.45; Al -1.49 6.15 2.45; Ru -2.98 1.09 -6.02; Ru 2.98 1.09 -6.02; Al -4.47 4.41 -2.71; Al -4.47 -5.01 -1.29; Ru -2.98 2.78 5.53; Ru 2.98 2.78 5.53; Ru 0.00 5.06 -4.67; Al -4.47 -1.94 4.87; Al -1.49 -0.87 -6.69; Al 1.49 -0.87 -6.69; Ru 0.00 -1.24 6.87; Al -1.49 4.77 4.91; Al 1.49 4.77 4.91; Al -4.47 -4.59 3.56; Al -4.47 5.81 -0.15; Ru -2.98 6.43 -2.02; Ru 2.98 6.43 -2.02; Ru -2.98 -3.90 5.54; Ru 2.98 -3.90 5.54; Ru -2.98 5.06 -4.67; Ru 2.98 5.06 -4.67; Al -4.47 3.04 -5.23; Ru -2.98 -1.24 6.87; Ru 2.98 -1.24 6.87; Al -1.49 -6.26 -4.05; Al 1.49 -6.26 -4.05; Al -4.47 0.81 6.28; Ru 0.00 -6.53 4.28; Al -4.47 -3.62 -5.30; Ru 0.00 -2.91 -7.28; Al 4.47 6.15 2.45; Al -4.47 -0.87 -6.68; Ru 0.00 3.72 -7.28; Al -4.47 4.78 4.91; Ru 0.00 -5.58 -6.04; Al -1.49 -3.23 7.52; Al 1.49 -3.23 7.52; Al -1.49 1.79 -8.01; Al 1.49 1.79 -8.01; Ru 2.98 -6.53 4.28; Ru -2.98 -6.53 4.28; Ru -2.98 -2.91 -7.28; Ru 2.98 -2.91 -7.28; Ru 0.00 1.47 8.26; Al -1.49 3.45 7.52; Al 1.49 3.45 7.52; Al -4.47 -6.26 -4.04; Ru -2.98 3.72 -7.28; Ru 2.98 3.72 -7.28; Al -1.49 -5.84 6.34; Al 1.49 -5.84 6.34; Ru -2.98 -5.58 -6.04; Ru 2.98 -5.58 -6.04; Ru 0.00 -0.19 -8.76; Ru 0.00 5.48 6.89; Ru -2.98 1.47 8.26; Ru 2.98 1.47 8.26; Al -1.49 5.76 -6.65; Al 1.49 5.76 -6.65; Al -1.49 -0.56 8.78; Al 1.49 -0.55 8.78; Ru -2.98 -0.19 -8.76; Ru 2.98 -0.19 -8.76; Ru 2.98 5.48 6.89; Ru -2.98 5.48 6.89; Al -4.47 -3.23 7.52; Al -4.47 1.79 -8.00; Al -4.47 3.45 7.52; Al -1.49 -4.85 -8.03; Al 1.49 -4.85 -8.03; Al -1.49 -2.27 -9.12; Al 1.49 -2.27 -9.12; Al -4.47 -5.84 6.34; Ru 0.00 -5.13 8.37; Al -4.47 5.76 -6.65; Al -4.47 -0.55 8.78; Ru 0.00 -2.52 9.62; Al -1.49 4.38 -9.11; Al 1.49 4.38 -9.11; Ru -2.98 -5.13 8.37; Ru 2.98 -5.13 8.37; Ru -2.98 -2.52 9.62; Ru 2.98 -2.52 9.62; Ru 0.00 4.10 9.54; Al -4.47 -4.85 -8.03; Al -4.47 -2.27 -9.12; Al 1.49 2.18 10.28; Al -1.49 2.18 10.28; Al -1.49 0.72 -10.51; Al 1.49 0.72 -10.51; Ru 0.00 0.09 10.76; Ru -2.98 4.10 9.54; Ru 2.98 4.10 9.54; Ru 0.00 6.43 -8.69; Al -1.49 6.13 8.85; Al 1.49 6.13 8.85; Ru 0.00 2.79 -10.55; Ru 0.00 -4.06 -10.22; Al -4.47 4.38 -9.11; Ru -2.98 0.09 10.76; Ru 2.98 0.09 10.76; Ru -2.98 6.43 -8.69; Ru 2.98 6.43 -8.69; Ru -2.98 2.79 -10.55; Ru 2.98 2.79 -10.55; Ru -2.98 -4.06 -10.22; Ru 2.98 -4.06 -10.22; Al -4.47 2.18 10.28; Al -4.47 0.72 -10.51; Al -1.49 -4.45 10.50; Al 1.49 -4.45 10.50; Al -4.47 6.13 8.85; Ru -1.49 -1.89 -11.52; Ru 1.49 -1.89 -11.52; Al -1.49 -6.05 -10.42; Al 1.49 -6.05 -10.42; Al -4.47 -4.45 10.50; Al -1.49 4.72 11.41; Al 1.49 4.72 11.41; Ru -4.47 -1.89 -11.52; Ru 0.00 -6.58 10.86; Al -4.47 -6.05 -10.42; Ru -2.98 -6.58 10.86; Ru 2.98 -6.58 10.86; Al -4.47 4.72 11.41"}, "run_times": ["relaxations with the learned potential PET-MAD, which propose the guest's sites, 3 runs (128 to 204 atoms): 80 to 380 s each on 16 vCPUs (AMD EPYC).", "r²SCAN relaxation, 3 runs (128 to 129 atoms): 104 to 154 s each on 8 vCPUs (AMD EPYC).", "r²SCAN single point, with a search for lower electronic states, in the DFT code, 5 runs (128 to 205 atoms): 37 to 308 s each on one H200.", "r²SCAN single point, with a search for lower electronic states, in the DFT code (129 atoms): 34 s on one H100.", "PBEsol stresses of the perfect crystal, for its lattice, in the DFT code (2 atoms): 5 s on 16 vCPUs (AMD EPYC).", "PBEsol single point, with a search for lower electronic states, in the DFT code, 6 runs (128 to 205 atoms): 20 to 47 s each on one H200.", "RPBE stresses of the perfect crystal, for its lattice, in the DFT code (2 atoms): 5 s on 16 vCPUs (AMD EPYC).", "RPBE single point, with a search for lower electronic states, in the DFT code, 2 runs (128 to 129 atoms): 24 s each on one H100.", "r²SCAN relaxation, 11 runs (204 to 205 atoms): 214 to 1,605 s each on 16 vCPUs (AMD EPYC, Intel Xeon).", "r²SCAN single point, with a search for lower electronic states, in the DFT code, 7 runs (204 to 205 atoms): 949 to 1,259 s each on 16 vCPUs (AMD EPYC).", "PBEsol single point, with a search for lower electronic states, in the DFT code (204 atoms): 635 s on 16 vCPUs (AMD EPYC).", "RPBE single point, with a search for lower electronic states, in the DFT code, 4 runs (204 to 205 atoms): 31 to 73 s each on one H200.", "RPBE single point, with a search for lower electronic states, in the DFT code (204 atoms): 667 s on 16 vCPUs (AMD EPYC).", "r²SCAN relaxation, 6 runs (204 to 205 atoms): 40 to 60 s each on one H200."]}